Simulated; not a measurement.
{"property": "adsorption energy", "adsorbate": "Htfac", "adsorbate_name": "trifluoroacetylacetone (enol)", "adsorbate_formula": "C5H5F3O2", "surface": "a free monolayer of MoS₂", "series": ["Adsorption of the β-diketones on a free monolayer of MoS₂, changing the end groups"], "definition": "The energy of the slab with one adsorbate, less those of the relaxed clean slab and the free adsorbate, so that a negative one means binding. It has no zero-point, thermal or spin–orbit term.", "method": "Plane-wave PAW DFT, with a dipole correction and Gaussian smearing of 0.01 eV, extrapolated to none. r²SCAN+rVV10 relaxed the slabs at a cutoff of 570 eV with a shifted 2×2 mesh. rev-vdW-DF2, RPBE-D3, HSE06-D3 and ωB97M-V are self-consistent single points on those structures, at 510 eV (570 for ωB97M-V). D3 is the dftd3 library's, with zero damping for RPBE and Becke–Johnson damping for HSE06. The free adsorbate is in a box, at Γ, relaxed from a conformer that the learned potential OrbMol chose. The DFT code's cutoffs are the middle of a smooth edge, and its single points have its search for lower electronic states. The slab's runs have no spin, and that with the adsorbate was tested for a magnetic state.", "slab": "The sheet has the bulk crystal's lattice, and one atom is held so that it can't drift. Its cell has 32 S and 16 Mo, and one adsorbate on one side, which is 0.72 per nm².", "search": "The learned potential PET-MAD with D3 and another learned potential proposed poses from 240 starts and 48 further moves. DFT took a few steps in 10 trials, and went on to relax 3. The search was for the whole molecule, and didn't look for its reactions, whose products may lie much lower. Starts were put in contact, so a barrier may lie between the gas and a structure here.", "known_errors": "Against 9 measured energies of hydrocarbons, N₂ and CO on graphite or graphene, r²SCAN+rVV10 passed our check. It missed them by 0.01 eV on average (3% of their mean), and changes between like cases by 0.02 eV (7%). The other methods' errors in the energies were 6% in rev-vdW-DF2 and 6% in RPBE-D3. None of those adsorbates had F, so this case counts as unchecked. In 76 adsorptions of molecules on silicon and, less often, its oxide and nitride, mostly weak ones, the mean differences from our values corrected to CCSD(T) were 8% (0.05 eV) for r²SCAN+rVV10, 10% for rev-vdW-DF2, 12% for ωB97M-V, 15% for RPBE-D3 and 17% for HSE06-D3. In 70 random cases, two searches that were at least as thorough as this one differed by over 0.05 eV in five (by up to 1.2 eV, or about 50%), and in a sixth only one of them found a minimum with the molecule whole. So a lower structure is missed in a few per cent or more. In 25 cases, 1.3 to 2 times the area moved the energy by 0.02 eV on average (1%), and 0.19 at most. In 27 cases on nine crystalline faces, a slab half as thick again moved it by 0.01 eV on average (1%) and 0.08 at most, but on rutile TiO₂(110) the thickness moved it by up to 0.3 eV (12%).", "notes": ["Relaxed again without the slab, the molecule ended 0.06 eV below its first form in r²SCAN+rVV10, and the energies count from that lower one, which needn't be the lower in the other functionals."], "adsorption_energy_eV": {"r²SCAN+rVV10": -0.55, "rev-vdW-DF2": -0.5, "RPBE-D3": -0.5, "HSE06-D3": -0.67, "ωB97M-V": -0.66}, "agreement": "The 5 functionals agree on the sign. They span 0.17 eV, or 31% of r²SCAN+rVV10's value.", "in_r²SCAN+rVV10": {"geometry": {"about": "A bond here is a distance within 0.4 Å of the sum of two covalent radii, or 0.3 Å with H.", "binding": "No atom of it is within bonding distance of the surface, and it has no ordinary hydrogen bond. Within the adsorbate 1 O–H bond opened and 1 O–H bond formed.", "pair_that_comes_nearest_to_a_bond_ang": {"adsorbate C to surface S": 3.36}, "height_of_its_lowest_F_over_the_outermost_S_ang": 2.91, "largest_move_in_the_slab_but_for_H_ang": {"S": 0.01}, "shortest_distance_to_its_periodic_images_ang": 6.28}, "parts_of_the_energy_eV": {"straining_the_slab": 0.0, "straining_the_adsorbate": 0.01, "between_its_periodic_images_without_the_slab": -0.01, "joining_the_two_in_those_shapes": -0.55}, "rVV10's_term_within_the_whole_eV": -0.41, "bader_charges_e": {"net_on_the_adsorbate's_atoms": -0.03}, "dipole_of_the_free_adsorbate_debye": 4.21, "shift_of_the_vacuum_level_on_adsorption_eV": -0.1, "other_relaxed_structures": [{"binding": "No atom of it is within bonding distance of the surface, and it has no ordinary hydrogen bond.", "energy_from_the_same_zero_eV": -0.48}], "structure": {"about": "In Å, from the slab's nearest atom, with z along the outward normal.", "cell_ang": [[12.693, 0.0, 0.0], [-6.346, 10.992, 0.0], [0.0, 0.0, 24.0]], "adsorbate": ["C 0.17 -0.89 3.46", "C 0.01 0.58 3.31", "O -1.23 0.98 3.13", "C 1.05 1.48 3.38", "C 0.77 2.86 3.27", "O -0.36 3.35 3.09", "C 1.94 3.84 3.47", "F 1.68 5.03 2.92", "F 2.16 4.03 4.78", "F 3.09 3.38 2.94", "H -0.35 -1.40 2.65", "H 1.21 -1.18 3.47", "H -0.31 -1.21 4.40", "H 2.06 1.13 3.52", "H -1.19 1.99 3.06"], "nearest_atoms_of_the_slab": ["S 0.00 0.00 0.00", "S -1.59 2.74 0.01", "S -1.59 -2.75 0.01", "S 3.18 5.49 0.01", "S 1.58 2.75 0.00", "S 0.00 5.49 0.01", "S 4.76 2.74 0.01", "S 1.58 -2.75 0.01", "S -3.17 0.00 0.01", "S 3.17 0.00 0.01"]}}, "orbital_levels_from_the_vacuum_eV": {"about": "A thin slab's edges differ from a thick crystal's, and may be those of either face. An empty level within 1.2 eV of the vacuum is left out.", "r²SCAN+rVV10": {"clean_slab_over_the_whole_zone": {"highest_filled": -6.16, "lowest_empty": -4.4}, "free_adsorbate": {"highest_filled": -6.85, "lowest_empty": -3.05}, "clean_slab_on_the_mesh": {"highest_filled": -6.19, "lowest_empty": -4.34}, "with_the_adsorbate_on_the_mesh": {"highest_filled": -6.08, "lowest_empty": -4.24, "shares_of_those_on_the_adsorbate": [0.01, 0.0]}}, "HSE06": {"clean_slab_over_the_whole_zone": {"highest_filled": -6.38, "lowest_empty": -4.23}, "free_adsorbate": {"highest_filled": -7.38, "lowest_empty": -2.71}, "clean_slab_on_the_mesh": {"highest_filled": -6.44, "lowest_empty": -4.16}, "with_the_adsorbate_on_the_mesh": {"highest_filled": -6.35, "lowest_empty": -4.07, "shares_of_those_on_the_adsorbate": [0.0, 0.0]}}}, "runs_below": "They are those on the slab with its adsorbate, and any that ran out of memory. The references' had like inputs, and are left out with their warnings. The first steps were stopped after six on purpose, which the DFT code can call a failure.", "run_times": ["relaxations with a learned potential, and not DFT (63 atoms): 19 s on one shared H100.", "search for poses with the learned potential PET-MAD-S 1.6.0 and D3 (63 atoms): 776 s on 16 vCPUs (AMD EPYC).", "r²SCAN+rVV10 first steps from several poses in the DFT code, 3 runs (63 atoms): 241 to 767 s each on 8 vCPUs (AMD EPYC, Intel Xeon).", "r²SCAN+rVV10 relaxation, 3 runs (63 atoms): 117 to 844 s each on 8 vCPUs (Intel Xeon).", "r²SCAN+rVV10 single point, 2 runs (63 atoms): 567 to 853 s each on 8 vCPUs (AMD EPYC).", "rev-vdW-DF2 and RPBE single points (63 atoms): 49 s on 8 vCPUs (AMD EPYC).", "HSE06 single point (63 atoms): 1,177 s on 8 vCPUs (Intel Xeon).", "run in the DFT code that needed more memory: 2,357 s on 8 vCPUs (Intel Xeon).", "ωB97M-V single point (63 atoms): 2,692 s on 16 vCPUs (Intel Xeon)."]}